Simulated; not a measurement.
{"material": "amorphous Si₉Se₇₃Te₁₈", "family": "selector and phase-change alloys", "design": {"base": "Se", "second": "Te", "second_percent": 18, "third": "Si", "third_percent": 9, "fourth": null, "fourth_percent": 0}, "nominal_atomic_percent": {"Se": 73.0, "Si": 9.0, "Te": 18.0}, "method": "One cell of this glass, which learned potentials quenched from the melt and DFT then relaxed. One cell's values scatter about the glass's. The melts were cooled under a load, which was chosen to bring six trial glasses near their measured densities. So fast a quench leaves more disorder than a real glass has, and the composition may really crystallise or unmix. VASP then calculated the cells in r²SCAN+rVV10 at one k-point, without spin. A cell counts as relaxed if no force is over 0.15 eV/Å. A learned potential proposes how the ions follow a strain or a field, and directions in which it slides are pinned. That can leave one cell's modulus a fifth too high. The moduli are Voigt's averages, an upper bound. Neighbours are counted within 0.4 Å of the sum of their covalent radii but not across four-membered rings, and their means are over the atoms. The mean bond length averages each kind of bond's median. The formation energy is from the elements' crystals and molecules, whose runs had their own cutoff and k-meshes, with no correction. The electrons' responses are plain r²SCAN's. The spectrum is of independent electrons on a finer mesh, with the empty bands raised by HSE06's shift. Tauc's line is fitted where α is 100,000 to 400,000 per cm. The index is at 1550 nm, from that spectrum alone. The index leaves out the defects' absorption, below the Tauc gap or under 0.25 eV in r²SCAN. A nearly gapless cell's index can be a fifth from the others'.", "check_against_measurements": {"summary": "Against measurements on chalcogenide films and glasses, this method's mean error, and its root-mean-square error in a change, were: density 3% low and 4% (32 cases, and 1 with no value); Young's modulus 14% low and 20% (32 cases); index 7% high and 11% (18 cases); dielectric constant κ 4% high and 24% (8 cases, and 2 with no value); Tauc gap 22% low and 29% (27 cases). Over amorphous materials of all sorts, they were 1% high and 2% for 50 bond lengths, and 1% high and 13% for 53 coordination numbers. Between like materials the Tauc gap did no better than predicting no change. There were too few cases to judge dielectric constant κ. No formation energy or thermal conductivity was compared.", "properties": {"density": {"bar": "met", "least_change_taken_as_resolved": "10%"}, "Young's modulus": {"bar": "missed, with an error in a change of 20%, against a bar of 13% and 44% for predicting no change", "least_change_taken_as_resolved": "22%"}, "refractive index": {"bar": "missed, with an error in a change of 11%, against a bar of 3.5% and 22% for predicting no change", "least_change_taken_as_resolved": "13%"}, "mean bond length": {"bar": "missed, with an error in a change of 2.7% among films, against a bar of 2% and 22% for predicting no change", "least_change_taken_as_resolved": "4%"}, "mean coordination number": {"bar": "missed, with an error in a change of 13% (15% among films), against a bar of 10% and 69% for predicting no change", "least_change_taken_as_resolved": "17%"}}, "failed": {"Tauc gap, between like materials": "an error in a change of 29%, against a bar of 9% and 24% for predicting no change"}}, "atoms_in_the_cell": {"Se": 73, "Si": 9, "Te": 18}, "density_g_per_cm3": 4.31, "youngs_modulus_gpa": 11.209, "mean_coordination": 2.26, "mean_bond_length_angstrom": 2.433, "formation_energy_ev_per_atom": -0.038, "static_dielectric_constant": 10.579, "refractive_index": 2.862, "tauc_gap_ev": 1.23, "bulk_modulus_gpa": 11.184, "shear_modulus_gpa": 4.205, "electronic_dielectric_constant": 7.711, "hse06_gap_between_levels_at_gamma_ev": 1.338, "failures": [], "structure_from_the_learned_potential": {"cubic_cell_side_angstrom": 14.721, "positions_angstrom": {"Se": [[10.398, 5.689, 6.64], [6.276, 0.312, 8.469], [8.223, 11.718, 3.868], [5.932, 6.601, 11.101], [4.694, 0.599, 13.061], [10.831, 1.009, 13.902], [14.455, 12.501, 1.781], [3.683, 3.735, 9.783], [11.827, 3.181, 11.666], [9.763, 0.435, 10.0], [14.638, 4.165, 9.328], [10.43, 8.91, 8.368], [1.306, 14.139, 1.19], [5.38, 3.028, 1.284], [12.589, 11.669, 8.569], [9.365, 6.789, 1.064], [7.681, 5.132, 4.355], [11.309, 11.785, 14.202], [1.092, 6.173, 6.758], [8.724, 3.32, 3.209], [5.375, 9.813, 5.633], [4.479, 5.07, 6.001], [2.69, 11.847, 9.501], [13.317, 8.957, 5.94], [0.916, 2.693, 12.351], [8.254, 0.259, 5.477], [7.388, 3.276, 10.53], [11.354, 14.068, 3.73], [0.673, 3.381, 1.544], [14.104, 8.218, 9.299], [8.909, 12.356, 7.647], [4.597, 2.735, 5.69], [11.413, 11.926, 4.856], [10.592, 0.723, 5.411], [14.391, 6.995, 1.373], [9.572, 11.524, 10.956], [6.161, 10.128, 9.683], [3.765, 7.36, 8.474], [8.575, 2.796, 7.234], [2.105, 6.241, 11.645], [11.04, 5.185, 1.596], [0.136, 5.148, 0.032], [14.562, 0.015, 4.445], [2.081, 9.784, 7.201], [12.696, 5.216, 6.68], [9.507, 4.646, 8.521], [7.391, 1.466, 3.562], [10.04, 8.112, 12.617], [2.765, 14.083, 10.476], [7.552, 9.114, 6.213], [3.547, 8.232, 14.172], [1.383, 9.116, 13.97], [4.713, 8.916, 1.375], [5.283, 13.264, 14.009], [12.616, 6.296, 2.862], [12.431, 5.335, 12.471], [7.895, 2.239, 12.63], [5.272, 11.849, 6.776], [13.631, 0.562, 9.951], [11.684, 10.514, 3.07], [3.74, 1.89, 0.054], [2.394, 2.066, 5.955], [1.03, 6.349, 4.385], [14.475, 11.399, 11.607], [2.786, 7.776, 3.888], [11.408, 6.989, 11.112], [6.04, 4.903, 0.03], [6.451, 13.601, 10.352], [1.543, 11.381, 13.142], [7.344, 7.233, 7.668], [13.291, 2.419, 1.859], [6.401, 10.419, 0.518], [13.874, 1.449, 6.141]], "Si": [[8.037, 1.637, 9.106], [12.629, 9.424, 8.055], [0.353, 8.279, 7.221], [5.833, 7.949, 9.237], [13.893, 2.639, 10.846], [1.674, 4.171, 10.78], [10.38, 11.123, 8.865], [3.903, 5.964, 10.272], [8.622, 13.195, 9.757]], "Te": [[11.799, 9.337, 14.13], [9.228, 10.258, 1.99], [8.418, 4.292, 13.986], [5.005, 6.233, 3.792], [1.079, 11.967, 6.227], [13.211, 0.445, 0.113], [8.941, 0.059, 0.676], [4.008, 10.51, 11.145], [1.29, 0.535, 8.835], [7.842, 12.87, 13.738], [1.053, 10.371, 2.424], [2.064, 0.968, 3.464], [12.744, 13.072, 12.391], [13.282, 3.675, 4.752], [2.72, 11.795, 4.063], [8.507, 7.611, 3.331], [5.257, 13.789, 5.05], [6.0, 12.309, 2.651]]}}, "structure_relaxed_by_dft": {"cubic_cell_side_angstrom": 14.742, "positions_angstrom": {"Se": [[10.664, 5.832, 6.925], [6.325, 0.43, 8.303], [8.008, 11.419, 3.915], [5.866, 6.569, 11.379], [4.543, 0.931, 13.142], [10.813, 1.097, 14.06], [14.434, 12.609, 1.8], [3.666, 3.771, 9.926], [11.887, 3.261, 11.828], [9.738, 0.476, 9.973], [14.654, 4.12, 9.372], [10.604, 8.992, 8.326], [1.37, 14.212, 1.355], [4.737, 3.327, 1.438], [12.713, 11.77, 8.372], [9.212, 6.676, 1.071], [8.012, 5.295, 4.586], [11.233, 11.741, 14.124], [1.295, 6.095, 6.745], [8.806, 3.516, 3.213], [5.514, 9.454, 5.986], [4.751, 4.927, 6.205], [2.569, 11.694, 9.566], [13.34, 8.869, 5.788], [0.889, 2.638, 12.401], [8.074, 0.494, 5.275], [7.423, 3.325, 10.536], [11.322, 14.211, 3.67], [0.613, 3.459, 1.651], [14.402, 8.445, 9.113], [9.035, 12.458, 7.475], [4.577, 2.615, 5.832], [11.564, 12.047, 4.759], [10.401, 0.785, 5.331], [14.315, 7.091, 1.074], [9.636, 11.62, 10.805], [6.212, 10.127, 10.106], [3.868, 7.421, 8.642], [8.695, 2.947, 7.24], [2.002, 6.278, 11.722], [11.051, 5.22, 1.531], [0.214, 5.079, 14.722], [14.553, 0.007, 4.494], [2.213, 9.592, 6.494], [12.928, 5.259, 6.648], [9.82, 4.573, 8.678], [7.301, 1.792, 3.385], [10.117, 8.051, 12.497], [2.733, 13.966, 10.395], [7.733, 8.843, 6.457], [3.275, 8.474, 14.322], [1.225, 9.672, 14.461], [4.683, 8.92, 1.388], [5.237, 13.56, 13.956], [12.689, 6.405, 2.646], [12.614, 5.423, 12.464], [7.812, 2.119, 12.555], [5.318, 11.469, 7.171], [13.588, 0.53, 9.983], [11.729, 10.646, 2.968], [3.335, 1.942, 0.103], [2.294, 2.211, 6.212], [1.209, 5.779, 4.369], [14.502, 11.509, 11.647], [2.808, 7.21, 3.516], [11.601, 7.001, 11.021], [5.618, 4.818, 14.596], [6.426, 13.608, 10.094], [1.437, 11.741, 13.292], [7.568, 7.186, 8.196], [13.283, 2.371, 1.88], [6.209, 10.537, 0.477], [13.771, 1.344, 6.224]], "Si": [[8.077, 1.734, 9.047], [12.785, 9.515, 7.916], [0.449, 8.206, 6.958], [5.895, 7.96, 9.55], [13.891, 2.601, 10.892], [1.623, 4.177, 10.878], [10.499, 11.233, 8.724], [3.864, 5.996, 10.431], [8.628, 13.257, 9.585]], "Te": [[11.775, 9.29, 14.058], [9.296, 10.353, 1.965], [8.014, 4.035, 14.156], [5.212, 6.038, 3.969], [1.097, 11.637, 5.407], [13.262, 0.446, 0.076], [9.133, 14.459, 0.725], [3.928, 10.526, 11.309], [1.237, 0.45, 8.799], [7.733, 13.093, 13.514], [0.752, 10.474, 2.751], [2.065, 1.066, 3.766], [12.664, 13.084, 12.351], [13.125, 3.524, 4.836], [3.506, 11.887, 3.661], [8.627, 7.661, 3.324], [5.043, 13.375, 5.412], [6.176, 12.412, 2.347]]}}, "run_times": ["melt and quench on a learned NEP in LAMMPS, and an anneal on PET-MAD-S 1.6, 6 runs (100 atoms): 838 to 1,277 s each on 4 vCPUs (AMD EPYC, Intel Xeon).", "r²SCAN+rVV10 relaxation in VASP, 6 runs (100 atoms): 1,126 to 2,092 s each on 16 vCPUs (AMD EPYC).", "r²SCAN response to a field in VASP, with no result: 135 s on 16 vCPUs (AMD EPYC).", "r²SCAN+rVV10 elastic constants in VASP, 6 runs (100 atoms): 929 to 1,348 s each on 16 vCPUs (AMD EPYC, Intel Xeon).", "HSE06 levels in VASP, 4 runs (100 atoms): 157 to 269 s each on 16 vCPUs (AMD EPYC, Intel Xeon).", "r²SCAN optical spectrum in VASP, 4 runs (100 atoms): 393 to 1,056 s each on 16 vCPUs (AMD EPYC, Intel Xeon).", "r²SCAN response to a field in VASP, 3 runs (100 atoms): 2,500 to 3,457 s each on 16 vCPUs (AMD EPYC).", "r²SCAN+rVV10 force constants in VASP, 3 runs (100 atoms): 839 to 1,420 s each on 16 vCPUs (AMD EPYC, Intel Xeon)."]}